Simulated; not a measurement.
{"formula": "NaMnP", "space_group": "P4/nmm", "property": "electronic permittivity and Born charges", "method": {"name": "HSE06 perturbation theory, with the ions held, on the structure from r²SCAN, in its magnetic order", "program": "dft", "known_error": "In our tests of HSE06 on 15 magnetic insulators, beside four in which it gave no value or didn't finish, the electronic permittivity was typically 6% from the measured one, and no crystal's mean error was much over 10%, except in two compounds of Eu, whose values were 20 and 51% too high."}, "notes": ["The indices and the reflectance, at normal incidence, hold well below the gap and above the vibrations, and the polarisability is by Clausius and Mossotti's relation. A single permittivity is a mean over directions, and the single index and the reflectance follow from the mean electronic permittivity. The principal indices are listed lowest first, and the birefringence is their spread.", "Tensors have x along a and y in the plane of a and b, and a Born tensor is that of the atom at its site's listed position, with a row for each direction of the field.", "The structure's stability wasn't tested in HSE06.", "The remaining notes are on the crystal's structure and ground state.", "r²SCAN can choose the wrong magnetic order, or give one to a crystal that really has none."], "caution": "Some of these results are doubtful; see the notes after them.", "structure": {"origin_choice": 2, "cell": {"a": 4.056, "c": 6.827}, "sites": [["Na", "2c", 0.25, 0.25, 0.3593], ["Mn", "2a", 0.75, 0.25, 0], ["P", "2c", 0.25, 0.25, 0.7962]], "relaxed_in": "r²SCAN", "starting_structure": "a calculated one from the Materials Project"}, "values": {"electronic_permittivity": 7.29, "refractive_index": 2.7, "principal_refractive_indices": [2.393, 2.84, 2.84], "birefringence": 0.447, "reflectance_below_the_gap": 0.211, "electronic_polarisability_Å3_per_formula_unit": 9.07, "electronic_permittivity_tensor": [[8.07, 0, 0], [0, 8.07, 0], [0, 0, 5.73]], "born_charges_e": [{"site": "Na", "mean": 1.22, "tensor": [[1.12, 0, 0], [0, 1.12, 0], [0, 0, 1.42]]}, {"site": "Mn", "mean": 1.03, "tensor": [[1.4, 0, 0], [0, 1.4, 0], [0, 0, 0.28]]}, {"site": "P", "mean": -2.25, "tensor": [[-2.53, 0, 0], [0, -2.53, 0], [0, 0, -1.7]]}]}, "ground_state": {"method": "r²SCAN", "program": "dft", "energy_above_hull_meV_per_atom": 0, "magnetic_order": "antiferromagnetic"}, "notes_on_the_results": {"notes": ["Where the gap without exact exchange is narrow or closed, as it is here, HSE06's electronic permittivity can be far off.", "The remaining notes are on the crystal's structure and ground state.", "Without a U, the gap in r²SCAN of a compound with moments on an open d shell can be several times too narrow."]}, "run_times": {"this_property": ["HSE06 single point (6 atoms, 64 k-points, spin-polarised): 15 s on 16 vCPUs (AMD EPYC).", "HSE06 DFPT permittivity and Born charges with their ground state (6 atoms, 64 k-points, further k-points of its own for the field's response, spin-polarised): 4.3 min on 16 vCPUs (AMD EPYC).", "Together these used 74 vCPU-minutes."]}}